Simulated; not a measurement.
{"formula": "Cs2ReF6", "space_group": "P-3m1", "property": "orbital make-up of the electronic states", "method": {"name": "r²SCAN, with Löwdin's projections of the states", "program": "our DFT code", "known_error": "In our tests on 61 crystals, our DFT code and VASP agreed within 0.05 eV on a centre and 1 point on a share nine times in ten, but another choice of orbitals often changes a share by 10 to 60% of itself, and typically moves a centre by 0.1 eV, or by 0.3 for an early metal's d and 0.7 for a metal's p."}, "notes": ["Our DFT code projects the states on free atoms' orbitals, made orthogonal by Löwdin's method, and our own script averages over energy, so counts and shares are approximate.", "A shell's centre is the mean energy of the middle 80% of its filled states, over all its element's atoms, and its marks are the means around their 10% and 90% points. Its count includes its share of the bonds, so a formally empty shell has one too.", "What a shell has below the lowest energy that is counted, as in the 2s bands of N, O and F, is left out, so its count can be short.", "Energies are from the valence-band top, and states are counted down to −12 eV, or −17 for Cs 5p. A shell may have gaps between its marks, so its centre is a mean and needn't be a level. Weight in a distant band can pull a mark far out, and the centre too.", "The shares of the highest filled and the lowest empty state are means over any states that are degenerate with them. Those within 0.3 eV can differ, since a flatter band nearby can outweigh that state.", "The rest of the states lies in shells that aren't named, such as most elements' outer s, or in no orbital, as between the atoms. Most metals' empty p shells aren't projected on, so their neighbours' counts and shares take in part of that weight.", "The empty d shell of Cs isn't projected on, so the other atoms' shares take in part of that weight.", "These states are calculated without spin–orbit coupling, which would split Cs 5p and Re 5d.", "The remaining notes are on the crystal's structure and ground state.", "With spin–orbit coupling a gap in r²SCAN is usually too narrow, so it needn't be nearer the real one than the gap without.", "The magnetic orders were compared without spin–orbit coupling, which is strong on Re, and can change which is lowest.", "r²SCAN can choose the wrong magnetic order, or give one to a crystal that really has none."], "caution": "The crystal's structure or ground state is in some doubt; see the notes after the results.", "values": {"filled_shells": {"Cs 5p": {"electrons_per_atom": 6.0, "centre_eV": -7.55, "lower_mark_eV": -8.0, "upper_mark_eV": -5.9}, "Re 5d": {"electrons_per_atom": 4.4, "centre_eV": -3.37, "lower_mark_eV": -7.1, "upper_mark_eV": 0.0}, "F 2p": {"electrons_per_atom": 5.6, "centre_eV": -4.93, "lower_mark_eV": -6.9, "upper_mark_eV": -3.9}}, "shares_within_0.3_eV_of_the_valence_band_top_percent": {"Re 5d": 68, "F 2p": 30, "the rest": 2}, "shares_within_0.3_eV_of_the_conduction_band_bottom_percent": {"Re 5d": 81, "F 2p": 17, "the rest": 2}, "shares_of_the_highest_filled_state_percent": {"Re 5d": 68, "F 2p": 30, "the rest": 2}, "shares_of_the_lowest_empty_state_percent": {"Re 5d": 80, "F 2p": 17, "the rest": 3}}, "structure": {"cell": {"a": 6.298, "c": 4.961}, "sites": [["Cs", "2d", "1/3", "2/3", 0.2969], ["Re", "1a", 0, 0, 0], ["F", "6i", 0.1511, 0.8489, 0.7841]], "relaxed_in": "r²SCAN", "starting_structure": "a calculated one from the Materials Project"}, "ground_state": {"method": "r²SCAN", "program": "our DFT code", "energy_above_hull_meV_per_atom": 0, "magnetic_order": "antiferromagnetic"}, "notes_on_the_results": {"notes": ["The highest energy at which Cs 5p holds most of the states is −7.23 eV, and the next band begins 0.25 eV above that.", "The remaining notes are on the crystal's structure and ground state.", "Without a U, the gap in r²SCAN of a compound with moments on an open d shell can be several times too narrow."]}, "run_times": {"this_property": ["Our DFT code, r²SCAN single point with density of states (18 atoms, 5×5×5 k-mesh, 11×11×11 k-mesh for the density of states, spin-polarised): 2.8 min on 16 vCPUs (Intel Xeon)."]}}